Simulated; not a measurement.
{"formula": "TaNi9Ga2", "space_group": "P4/mmm", "property": "orbital make-up of the electronic states", "method": {"name": "r²SCAN, with Löwdin's projections of the states", "program": "our DFT code", "known_error": "In our tests on 61 crystals, our DFT code and VASP agreed within 0.05 eV on a centre and 1 point on a share nine times in ten, but another choice of orbitals often changes a share by 10 to 60% of itself, and typically moves a centre by 0.1 eV, or by 0.3 for an early metal's d and 0.7 for a metal's p."}, "notes": ["Our DFT code projects the states on free atoms' orbitals, made orthogonal by Löwdin's method, and our own script averages over energy, so counts and shares are approximate.", "A shell's centre is the mean energy of the middle 80% of its filled states, over all its element's atoms, and its marks are the means around their 10% and 90% points. Its count includes its share of the bonds, so a formally empty shell has one too.", "Energies are from the Fermi level, and states are counted down to −12 eV, or −17 for Ta 5d, Ga 4s and Ga 4p. A shell may have gaps between its marks, so its centre is a mean and needn't be a level. Weight in a distant band can pull a mark far out, and the centre too.", "Densities of states are of both spins, and are converged to about 5%, except beside narrow peaks and in dips. Those at the Fermi level are averaged over about 0.1 eV, so beside a steep edge they take in its tail.", "The rest of the states lies in shells that aren't named, such as most elements' outer s, or in no orbital, as between the atoms. Most metals' empty p shells aren't projected on, so their neighbours' counts and shares take in part of that weight.", "These states are calculated without spin–orbit coupling, which would split Ta 5d."], "caution": "The crystal's structure or ground state is in some doubt; see the notes after the results.", "values": {"filled_shells": {"Ta 5d": {"electrons_per_atom": 4.1, "centre_eV": -3.65, "lower_mark_eV": -5.4, "upper_mark_eV": -1.4}, "Ni 3d": {"electrons_per_atom": 8.8, "centre_eV": -2.04, "lower_mark_eV": -3.9, "upper_mark_eV": -0.7}, "Ga 4s": {"electrons_per_atom": 1.3, "centre_eV": -7.48, "lower_mark_eV": -9.8, "upper_mark_eV": -2.4}, "Ga 4p": {"electrons_per_atom": 2.5, "centre_eV": -4.33, "lower_mark_eV": -7.4, "upper_mark_eV": -1.8}}, "states_at_the_fermi_level_per_eV_per_atom": 0.48, "mean_states_per_eV_per_atom_in_ranges_from_the_fermi_level": {"−1.5 to 0 eV": 1.75, "−0.3 to 0 eV": 0.62, "0 to 0.3 eV": 0.33, "0 to 1.5 eV": 0.51}, "shares_at_the_fermi_level_percent": {"Ni 3d": 89, "Ga 4p": 3, "Ta 5d": 2, "Ga 4s": 1, "the rest": 4}, "states_at_the_fermi_level_per_eV_per_atom_of_its_element": {"Ta 5d": 0.12, "Ni 3d": 0.58, "Ga 4s": 0.026, "Ga 4p": 0.093}}, "structure": {"cell": {"a": 3.586, "c": 10.597}, "sites": [["Ta", "1a", 0, 0, 0], ["Ni", "1c", 0.5, 0.5, 0], ["Ni", "2e", 0, 0.5, 0.5], ["Ni", "2h", 0.5, 0.5, 0.3363], ["Ni", "4i", 0, 0.5, 0.1707], ["Ga", "2g", 0, 0, 0.3383]], "relaxed_in": "r²SCAN", "starting_structure": "a calculated one, made by putting other elements into a structure from the Materials Project or the Crystallography Open Database and relaxing it with the learned potential PET-OMat"}, "ground_state": {"method": "r²SCAN", "program": "our DFT code", "energy_above_hull_meV_per_atom": 0, "magnetic_order": "ferromagnetic", "kind_of_order_is_decided_in_this_method": false}, "notes_on_the_results": {"notes": ["Within 1.5 eV of the Fermi level the density of states, per eV and atom and averaged over about 0.1 eV, is highest (2.54) at −1.20 eV. Within 1.5 eV of the Fermi level it is lowest (0.20) at +0.35 eV.", "The remaining notes are on the crystal's structure and ground state.", "The magnetic order is undecided, since the lowest states are too close to rank with confidence. DFT often gives a metal weak moments that the real one lacks, so this one's may not be real."]}, "run_times": {"this_property": ["Our DFT code, r²SCAN single point with density of states (12 atoms, 400 k-points, 2,268-point k-mesh for the density of states, spin-polarised): 57 s on 16 vCPUs (AMD EPYC)."]}}